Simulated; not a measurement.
{"formula": "Th2Rh5Ge2", "space_group": "P4/mmm", "property": "optical response and colour of a metal", "method": {"name": "r²SCAN", "program": "dft", "known_error": "In our tests on 21 metals, its reflectance near 633 nm missed the measured one by 4 percentage points in the median, but by 19 to 28 in copper, TiN and AuAl₂, and in an earlier test by 38 in VN."}, "notes": ["The spectrum is that of independent particles, without local fields or spin–orbit coupling. The free electrons' damping isn't calculated, but taken as 0.1 eV. The transitions between bands are smeared by 0.1 eV, and their lifetimes, which would smooth peaks and dips, are left out.", "A reflectance is a flat surface's at normal incidence, and the colour is that of its mirror reflection in daylight. They and ε are means over polarisations. The film is free-standing and has that mean ε, and the sunlight is AM1.5G. The sphere is far smaller than the wavelength, and a value for a range is a mean over photon energy.", "The lowest plasmon is taken as the first energy at which ε₁ rises through zero with an ε₂ under 2, or under 5 if that zero is sharp. The strongest peak of energy loss can lie far higher. Over 8 eV ε₁ often grazes zero, so the plasmon can be many eV wide, and another zero could have counted. Its energy hasn't been tested against measurement."], "values": {"unscreened_plasma_energy_of_free_electrons_eV": 3.3, "least_unscreened_plasma_energy_over_polarisations_eV": 2.75, "polarisation_of_plasmon_and_onset": "across c", "lowest_plasmon_eV": 13.62, "interband_onset_eV": null, "reflectance_percent": {"450 nm": 45, "550 nm": 55, "633 nm": 59, "650 nm": 58}, "permittivity_at_633_nm": {"ε1": 1.5, "ε2": 27}, "interband_ε2": {"0.5 eV": 32, "0.75 eV": 53, "1 eV": 36, "1.25 eV": 44, "1.5 eV": 31, "2 eV": 27, "3 eV": 14, "5 eV": 10}, "colour_CIELAB": {"L*": 79, "a*": 1, "b*": 9, "C*": 9}, "sunlight_absorbed_by_an_opaque_piece_percent": 43, "daylight_through_a_10_nm_film_percent": 22, "width_of_hyperbolic_range_eV": 0.0, "absorption_of_a_small_sphere_in_water_um2_per_um3": {"400 to 700 nm": 15, "700 to 1350 nm": 3.8}, "mean_interband_ε2_from_800_to_2500_nm": 40}, "structure": {"cell": {"a": 4.226, "c": 8.993}, "sites": [["Th", "1a", 0, 0, 0], ["Th", "1b", 0, 0, 0.5], ["Rh", "1c", 0.5, 0.5, 0], ["Rh", "4i", 0, 0.5, 0.2317], ["Ge", "2h", 0.5, 0.5, 0.3562]], "relaxed_in": "r²SCAN", "starting_structure": "a calculated one from the Alexandria database"}, "ground_state": {"method": "r²SCAN", "program": "dft", "energy_above_hull_meV_per_atom": 0, "magnetic_order": "none"}, "notes_on_the_results": {"notes": ["The free electrons' plasma energy is 3.30 eV (3.5 across c and 2.8 along c). The plasmon is given for light polarised across c, where the crystal conducts best. That polarisation's ε₁ first rises through zero at 0.47 eV, but with an ε₂ of 43 that is too damped to count as a plasmon. The lowest zero that is sharp, or has little loss, is the plasmon at 13.62 eV.", "Up to 8 eV, the mean ε₂ of the transitions between bands has a local peak of 57 at 0.8 eV. For light polarised across c, the ε₂ of the transitions between bands is already over 1 at 0.3 eV, the lowest energy that is looked at, so no onset is given. A clear window, in which it stays under 1 just above the plasmon, is looked for only where the plasmon lies under 5 eV.", "At 633 nm, by axis, ε is −3.2 + 21i across c and 11 + 40i along c. Depending on the polarisation, it reflects 57% across c and 61% along c, a contrast of 4 points.", "The absorption of a small sphere of it in water has no strong, clear peak between 0.5 and 5 eV, but rises to 49 μm² per μm³ by 5 eV. The sphere's plasmon needs ε₁ near −3.5 and a small ε₂.", "From 1.32 eV to 2.07 eV, ε₁ is negative for one polarisation and positive for another, and that is the widest of several such stretches. But to count as hyperbolic it has to be larger in size than ε₂ in both, and no such range is 0.05 eV wide. Within that stretch it comes nearest at 1.76 eV, where ε is −7.3 + 24i across c and 20 + 27i along c."]}, "run_times": {"this_property": ["r²SCAN single point with independent-particle optics (9 atoms, 384 k-points, 192-point k-mesh for the optics, 166 bands, k·p interpolation between the k-points): 2.7 min on 4 vCPUs (Intel Xeon)."]}}